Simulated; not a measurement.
{"material": "amorphous Sb₅₆Te₄₄", "nominal_atomic_percent": {"Sb": 56.0, "Te": 44.0}, "how_its_cells_were_made": "A learned potential (a NEP) cooled 6 melts of about 100 atoms (starting temperature 1200 K) at 0.7 to 6.3 K/ps, under 0.3 GPa, and another, PET-MAD, annealed them. VASP, in r²SCAN+rVV10 without spin, then relaxed each glass's atoms and volume at 0 K. The melts were cooled under a load, which was chosen to bring six trial glasses near their measured densities. So fast a quench leaves more disorder than a real glass has, and the composition may really crystallise or unmix.", "cells": 6, "density": {"method": "The volume that VASP's r²SCAN+rVV10 gave after the learned potential's quench.", "known_error": "It was about 4% under the measured density in 32 chalcogenide glasses and films.", "g_per_cm3": 5.98}, "thermal_conductivity": {"method": "Calculated by the harmonic theory of Allen and Feldman, in r²SCAN+rVV10 without spin, by our plane-wave PAW DFT code. That relaxed each cell's atoms again at its volume, to 0.003 eV/Å, and found its force constants by perturbation theory, at 300 eV and Γ. They were interpolated to 4×4×4 wavevectors, with the long-ranged forces of the Born charges. Those forces are left out in cells 1, 2, 3 and 5, where the filled and empty levels at that k-point, which may be a defect's, lie within 0.5 eV, and the levels there are smeared by 0.05 eV. A mode's diffusivity sums its couplings to the others by the heat flux, and we gave that sum's delta function a Gaussian's standard deviation of 0.26 to 0.27 meV, which is four spacings of the lower half of the modes. The modes have Bose–Einstein statistics, and the structure is frozen at every temperature. Anharmonicity, the long free paths of sound waves, any electrons' heat and a film's interfaces are left out.", "known_error": "It usually reads low, and it failed its check on changes. For about 35 chalcogenide glasses and films at room temperature, it gave a median of about 0.75 of the measured value, and 0.6 to 1.15 for eight in ten. Most bulk selenides read about 0.7, as did Ge₂Sb₂Te₅, the best-measured film, while one laboratory's films and two Te-rich glasses mostly read high. It followed the changes among bulk Ge–Ga–Se glasses, but among like tellurides it did worse than assuming none. Other temperatures are unchecked, and many such glasses soften or crystallise below 600 K.", "numerical_tests": "In tests on about ten chalcogenide cells, another k-point moved the value at 300 K by up to 4%, and the recommended 500 eV by about 1% at most. Leaving out the Born charges' forces lowered it by 2 to 6%. VASP's force constants, with our own sum, gave 7% more in one cell. Twice the atoms moved GeSe₂'s by −1 ± 3%.", "at_300_k_w_per_m_k": 0.16, "its_standard_error_over_the_cells": 0.003, "by_cell_at_300_k_w_per_m_k": {"1": 0.149, "2": 0.166, "3": 0.17, "4": 0.159, "5": 0.156, "6": 0.163}, "thermal_diffusivity_at_300_k_mm2_per_s": 0.136, "by_temperature_w_per_m_k": {"100 K": 0.15, "150 K": 0.156, "200 K": 0.159, "250 K": 0.16, "300 K": 0.16, "400 K": 0.161, "500 K": 0.161, "600 K": 0.162}, "notes_on_the_results": {"cautions": ["Cell 3: It had an imaginary mode of 7.0 cm⁻¹ at Γ, and was pushed along that and relaxed again."]}}, "minimum_thermal_conductivity": {"method": "Cahill and Pohl's formula, for comparison, with the speeds of sound from Voigt's averages of VASP's r²SCAN+rVV10 elastic constants. For those a learned potential proposed how the ions follow a strain.", "known_error": "It reads high. For about 35 chalcogenides, the value at 300 K was a median 1.3 times the measured one, and 1.1 to 2.1 for eight in ten. Such cells' Young's moduli average about 14% under the measured ones, so the speeds are probably a little low.", "longitudinal_and_transverse_speeds_km_per_s": [2.28, 1.23], "at_300_k_w_per_m_k": 0.25, "at_high_temperature_w_per_m_k": 0.25}, "thermodynamics": {"method": "Our harmonic sums over the same r²SCAN+rVV10 modes of our DFT code, at constant volume.", "known_error": "They weren't checked against measurements. They leave out anharmonicity, expansion, the glass transition and the configurational entropy.", "heat_capacity_j_per_g_k": {"100 K": 0.17, "150 K": 0.185, "200 K": 0.192, "250 K": 0.195, "300 K": 0.197, "400 K": 0.198, "500 K": 0.199, "600 K": 0.2}, "vibrational_entropy_at_300_k_j_per_k_and_mole_of_atoms": 50.2, "zero_point_energy_mev_per_atom": 17.0}, "vibrations": {"method": "Our sums over the same harmonic r²SCAN+rVV10 modes and Allen–Feldman diffusivities of our DFT code, with the cells pooled. A participation ratio is 1 where all atoms share a mode's energy equally.", "known_error": "They weren't checked against measurements. In four cells of various glasses, VASP's wavenumbers agreed within about 5 cm⁻¹ (root mean square). So small a cell describes the lowest band poorly, and overstates a localised mode's participation ratio.", "columns": ["per cent of the modes", "their mean diffusivity in mm²/s", "per cent of the conductivity at 300 K", "their mean participation ratio at Γ", "per cent of the infrared intensity at Γ, by the Born charges of cells 4 and 6"], "by_wavenumber_per_cm": {"0 to 20": [3.4, 0.507, 13.1, 0.44, 1.6], "20 to 40": [13.1, 0.276, 27.0, 0.51, 6.8], "40 to 60": [17.5, 0.193, 25.2, 0.52, 10.8], "60 to 80": [15.0, 0.136, 15.2, 0.45, 13.7], "80 to 100": [9.1, 0.085, 5.7, 0.27, 14.9], "100 to 120": [6.5, 0.049, 2.3, 0.17, 16.5], "120 to 140": [10.3, 0.055, 4.1, 0.25, 17.6], "140 to 160": [16.7, 0.05, 6.0, 0.3, 13.2], "160 to 180": [8.2, 0.025, 1.5, 0.18, 4.6], "180 to 200": [0.1, 0.0, 0.0, 0.03, 0.3]}}, "notes_on_the_results": {"remarks": ["5 of the 6 melts showed Bragg peaks at first, and ended amorphous only when cooled again, faster."]}, "run_times": ["r²SCAN+rVV10 relaxation, perturbation theory and Allen–Feldman sums in our DFT code, 4 runs (100 atoms): 3,182 to 5,880 s each on 16 vCPUs (AMD EPYC).", "r²SCAN+rVV10 relaxation, perturbation theory with a field and Allen–Feldman sums in our DFT code, 2 runs (100 atoms): 3,062 to 3,289 s each on 16 vCPUs (AMD EPYC)."]}